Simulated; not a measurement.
{"formula": "MoS2", "space_group": "P6_3/mmc", "property": "point defect", "of": {"defect": "Ni on Mo's site"}, "method": {"name": "r²SCAN+rVV10 supercell at one k-point, searched from several starting structures in PBEsol, corrected for its size, and set against HSE06's band edges, with the energies of the states that are stable or nearly so from a larger supercell of 114 atoms", "program": "VASP 6.6.1, with our DFT code for the band edges and the permittivity, and pydefect 0.10.1 for the correction", "known_error": "Twenty-nine levels of Ti to Cu, nearly all in tetrahedral semiconductors, were 0.2 eV from measured ones on average, but both in gaps of over 3.5 eV were 0.8 too high; formation energies were 0.5 eV off for Schottky and Frenkel pairs, nearly all in halides, and a like calculation of neutral oxygen vacancies was 0.8 eV off; those tests had no larger supercell."}, "notes": ["Charges from +2 to −4 were calculated, in a supercell of 54 atoms whose images lie 9.5 Å apart. There, at one mean-value k-point, away from Γ, VASP relaxed 50 defect structures with PBEsol, and then, with r²SCAN+rVV10, the best at each charge that the defect held. A relaxation stops, often at its first step in the second functional, once it is predicted to gain under 4 meV more in the first or 8 meV in the second, and that gain is counted. One that runs out of steps may have up to 50 meV left. The size correction (after Kumagai and Oba) uses a static permittivity of 5.6 to 14.8 by axis."], "caution": "Some of these results are doubtful; see the notes after them.", "values": {"host_band_gap_eV": 1.44, "stable_charges": [1, 0, -1, -2], "transition_levels": [{"charges": "+1/0", "above_valence_band_eV": 0.03, "below_conduction_band_eV": 1.41}, {"charges": "0/-1", "above_valence_band_eV": 0.62, "below_conduction_band_eV": 0.82}, {"charges": "-1/-2", "above_valence_band_eV": 1.22, "below_conduction_band_eV": 0.22}], "formation_energy_with_fermi_level_at_valence_band_top_eV": {"+1": 3.04, "0": 3.07, "-1": 3.69, "-2": 4.91, "-3": 6.73, "-4": 8.68}, "formation_energy_with_fermi_level_in_mid_gap_eV": 2.97, "growth_for_these_energies": {"favours_the_defect": "most", "chemical_potentials_from_elements_at_0_K_eV": {"Ni": -0.78, "Mo": -2.36}, "in_equilibrium_with": ["solid NiS₂ from the Materials Project"]}, "unpaired_electrons": {"+1": 1, "0": 0, "-1": 1, "-2": 0}, "capture_of_a_carrier": {"charge_before": 0, "captures": "electron", "zero_phonon_line_eV": 0.82, "relaxation_energy_eV": 0.07, "mean_phonon_energy_meV": null, "huang_rhys_factor": null, "classical_barrier_to_nonradiative_capture_eV": null, "emission_peak_if_radiative_eV": 0.75, "emission_width_at_300_K_eV": 0.14}}, "structure": {"cell": {"a": 3.176, "c": 12.514}, "sites": [["Mo", "2b", 0, 0, 0.25], ["S", "4f", "1/3", "2/3", 0.1258]], "relaxed_in": "r²SCAN+rVV10", "starting_structure": "a calculated one from the Materials Project"}, "ground_state": {"method": "r²SCAN+rVV10", "program": "our DFT code", "energy_above_hull_meV_per_atom": 5, "magnetic_order": "none"}, "notes_on_the_results": {"notes": ["The perfect crystal gains by a distortion that a defect or a carrier set off in another calculation, so it is probably unstable at 0 K, and these numbers are for the undistorted form.", "Aligned by the mean electrostatic potential, HSE06's valence-band top lies 0.28 eV below r²SCAN+rVV10's, and its conduction-band bottom 0.11 eV above r²SCAN+rVV10's, whose gap is 1.05 eV with the supercell's settings. Unless it is said below, a deep level stays put while those edges move, so its depth changes by that edge's shift.", "With r²SCAN+rVV10, VASP also relaxed the states that are stable or nearly so in a larger supercell, of 114 atoms whose images lie 13.8 Å apart, and corrected them likewise. That changed their energies by +0.22 eV at +1, +0.17 eV at 0, +0.13 eV at −1, +0.08 eV at −2, +0.35 eV at −3 and +0.75 eV at −4. The results include those changes, while the structures, the relaxation that follows a capture and any other state's energy are the first cell's. Counting from the valence-band top, the first cell alone gave (+1/0) at 0.08 eV; (0/−1) at 0.65 eV; (−1/−2) at 1.26 eV. A still larger cell might move the formation energy by up to as much again, either way.", "At a charge of −2, it has 5 S at 2.19 to 2.37 Å, where Mo had 6 S at 2.40 Å, and lies 0.6 Å off the site. At a charge of −1, with one unpaired electron and 65% of the atoms' spin on three Mo, it has 5 S at 2.19 to 2.38 Å, where Mo had 6 S at 2.40 Å, and lies 0.6 Å off the site. At a charge of 0, it has 5 S at 2.19 to 2.40 Å, where Mo had 6 S at 2.40 Å, and lies 0.6 Å off the site. At a charge of +1, with one unpaired electron and 61% of the atoms' spin on two Mo, it has 5 S at 2.20 to 2.38 Å, where Mo had 6 S at 2.40 Å, and lies 0.5 Å off the site.", "At a charge of +2 it or the atoms near it can rearrange, but the best such structure that was found misses being stable by 0.47 eV where it comes nearest: it has 6 S at 2.24 to 2.39 Å, where Mo had 6 S at 2.40 Å.", "At a charge of 0 the defect can capture an electron from the conduction-band bottom, which frees 0.82 eV. The atoms then move, by 1.2 amu^½ Å in mass-weighted distance, and give 0.07 eV to phonons, so the emission peaks at 0.75 eV. They relax too little within the cell for the phonons' energy to be told from noise, but by a classical estimate the band is 0.14 eV wide at half its height at 300 K. As it came, that energy is 31 meV, for a Huang–Rhys factor of 2.3, which is only for information. The two states' parabolas cross 2.0 eV up, which is the classical barrier to capture without light. Any error in HSE06's gap passes into these energies. This isn't the light of a transition within Ni's own d or f shells, which wasn't calculated. With so little relaxation the barrier can't be told from noise either. In our tests in GaN, this method's emission peaks were 0.15 to 0.9 eV too low.", "Where Ni has a partly filled d or f shell, its levels are less sure, since r²SCAN misplaces such a shell. That near the conduction-band bottom, and at so high a charge, (−1/−2) may not lie in the gap at all, given the error of the correction for the cell's size. Not every starting structure settled in the search for a distortion that traps a hole at a charge of −4, so a lower state at a charge of −3 may have been missed.", "These numbers aren't settled, and are only for information. With the Fermi level at the valence-band top, the formation energy came out at 3.52 eV at a charge of +2.", "At a charge of −3 and −4, where it isn't stable, the last carriers may be the band's own, which only so small a cell holds near the defect. The level (+1/0) lies inside r²SCAN's own valence band, and would leave the gap if it moved with that edge to HSE06's. The level (+1/0) lies so near the valence-band top that the charge +1 may not be stable. Only the nearest neighbours are listed, so longer bonds may be left out.", "The remaining notes are on the crystal's structure and ground state.", "The crystal lies 5 meV per atom above another structure of this formula, a measured one (COD 1531960) in space group P6_3/mmc too but with its atoms arranged differently.", "At its size, the gap in r²SCAN+rVV10 is typically 20 to 40% too narrow, by our tests, and can be under half the real one."]}, "run_times": {"this_property": ["Our DFT code, r²SCAN single point, 2 runs (6 atoms): 3 s (98 k-points) and 3 s (432 k-points) on 4 vCPUs.", "Our DFT code, r²SCAN single point with band energies, 4 runs (6 atoms): from 3 s (98 k-points, bands at 6 k-points) to 6 s (243 k-points, bands at 4 k-points) on 4 vCPUs, summing to 18 s.", "Our DFT code, HSE06 single point with band energies (6 atoms, 243 k-points, bands at 3 k-points): 27 s on 16 vCPUs (AMD EPYC).", "Our DFT code, r²SCAN DFPT Γ-point phonons, permittivity and Born charges with their ground state (6 atoms, 243 k-points, 243-point k-mesh for the density and further k-points of its own for the field's response): 13 s on 16 vCPUs (AMD EPYC).", "pydefect, finite-size charge corrections, 58 runs: 2 to 4 s each on 4 vCPUs, summing to 2.9 min.", "Its runs, timed or not, include those on the perfect crystal, and any on an element, but not those behind its hull of competing phases."]}}